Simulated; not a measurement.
{"formula": "Cs2(OH)Br", "space_group": "P2_1/m", "property": "refractive index and optical absorption", "method": {"name": "r²SCAN+rVV10 by independent particles, moved to HSE06's gap, without excitons, local fields, phonons or spin–orbit coupling", "program": "dft", "known_error": "In our tests on 54 crystals with direct gaps over 1.2 eV, it missed the refractive index measured below the gap by 3% on average, while Abbe numbers were about a quarter too high, and absorption near the edge was often only half the measured."}, "notes": ["The remaining notes are on the crystal's structure and ground state.", "The gap in r²SCAN+rVV10 is typically 20 to 30% too narrow, by our tests."], "structure": {"cell": {"a": 7.143, "b": 4.65, "c": 9.43, "beta": 108.87}, "sites": [["Cs", "2e", 0.2057, 0.25, 0.3834], ["Cs", "2e", 0.2224, 0.25, 0.962], ["O", "2e", 0.806, 0.25, 0.8304], ["H", "2e", 0.6632, 0.25, 0.7912], ["Br", "2e", 0.6713, 0.25, 0.3024]], "relaxed_in": "r²SCAN+rVV10", "starting_structure": "a calculated one, made by putting other elements into a structure from the Materials Project or the Crystallography Open Database and relaxing it with the learned potential PET-OMat"}, "values": {"refractive_index_at_long_wavelengths": 1.63, "electronic_permittivity": 2.66, "refractive_index_at_589_nm": 1.65, "birefringence_at_long_wavelengths": 0.009, "birefringence_at_589_nm": 0.009, "abbe_number": 43, "onset_of_direct_absorption_at_1_per_μm_eV": 5.31, "onset_above_band_gap_eV": 0.32, "onset_of_direct_absorption_at_10_per_μm_eV": 6.24, "direct_absorption_at_589_nm_per_μm": 0, "efficiency_of_an_ideal_solar_cell_0.5_μm_thick_by_direct_absorption_percent": 0.0}, "ground_state": {"method": "r²SCAN+rVV10", "program": "dft", "energy_above_hull_meV_per_atom": 22, "magnetic_order": "none"}, "notes_on_the_results": {"notes": ["Every transition is moved up by 0.99 eV, which makes the least direct gap 5.17 eV, as in HSE06. The band gap in HSE06 is 5.00 eV, and without phonons nothing is absorbed between the two.", "The transition across r²SCAN+rVV10's least direct gap, at Γ, is allowed: its Kane energy 2|p|²/m is 1.02 eV, as a mean over polarisations. That is summed over the 2 transitions within about 0.03 eV of the lowest.", "Some polarisation reaches 1 per μm at 5.19 eV, and at 5.94 eV all of them do, a spread of 0.75 eV. The first polarisation lies along b and the last perpendicular to the bc plane, 90° apart.", "Up to 12 eV, the mean ε₂, smoothed by 0.1 eV, has peaks of 2.4 at 8.0 eV, 2.5 at 9.4 eV and 2.3 at 10.3 eV.", "The onsets share the error of HSE06's gap. In our tests on crystals other than halides to which it gave 4 to 6 eV, HSE06 missed 14 measured band gaps by 0.4 eV on average, nearly always too narrow, and 28 edges of absorption by as much, either way."]}, "run_times": {"this_property": ["HSE06 single point with band energies (10 atoms, 24 k-points, bands at 5 k-points): 10 s on 16 vCPUs (Intel Xeon).", "r²SCAN+rVV10 single point with independent-particle optics (10 atoms, 60 k-points, 30-point k-mesh for the optics, 85 bands, k·p interpolation between the k-points): 58 s on 4 vCPUs (Intel Xeon).", "r²SCAN+rVV10 single point with independent-particle optics (10 atoms, 60 k-points, 1 k-point for the optics, 26 empty bands): 32 s on 4 vCPUs (Intel Xeon).", "Together these used 8.7 vCPU-minutes."]}}